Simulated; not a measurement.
{"formula": "Na3UV2S6", "space_group": "C2/m", "property": "electric field gradients and quadrupole couplings", "method": {"name": "r²SCAN", "program": "dft", "known_error": "In our tests on 74 crystals, none a known magnet or with a U, 83 quadrupole couplings lay typically 10% from the measured ones, but small ones can be far off, and in four salts with nearly degenerate d orbitals Fe's Mössbauer splittings were mostly 1.6 to 3 times too large."}, "notes": ["The gradients are for atoms at rest. Vzz is the tensor's principal value of largest size. A coupling is the size of eQVzz/h, for the isotope's tabulated quadrupole moment Q (Stone, IAEA, INDC(NDS)-0833, 2021). A site's number counts its element's sites in the structure's order.", "Spin–orbit coupling is left out, which can move the gradients at and beside U. In our tests it moved some heavy elements' by next to nothing, and Bi's in Bi₂Se₃ by over half.", "The gradients are those of the magnetic state, whose order, uneven filling of the orbitals or slight distortion can give a site a gradient or an asymmetry that the structure's symmetry forbids. Where it makes a site's atoms differ, the largest is given. An NQR line leaves out the hyperfine field of that order, which would split it.", "The remaining notes are on the crystal's structure and ground state.", "A partly filled 5f shell has several states in r²SCAN, and a calculation can end in one that is up to 0.1 eV per atom above the lowest, with another gap and another ranking of the magnetic orders.", "The ground state's moments on uranium are the spins alone, without the orbital moments that spin–orbit coupling brings. The real moments on uranium, and their order, may be quite different, or they may vanish.", "r²SCAN puts the filled 5f levels of uranium too high and the empty ones too low, so the real gap may be much wider than r²SCAN's.", "r²SCAN can choose the wrong magnetic order, or give one to a crystal that really has none."], "caution": "The crystal's structure or ground state is in some doubt; see the notes after the results.", "values": {"sites": {"Na1": {"Vzz_1e21_V_per_m2": -0.58, "asymmetry": 0.11, "Vzz_axis": "at 19° to its shortest bond (to S)", "isotope": "23Na", "quadrupole_coupling_size_MHz": 1.46, "highest_NQR_line_MHz": 0.734}, "Na2": {"Vzz_1e21_V_per_m2": -0.44, "asymmetry": 0.44, "Vzz_axis": "at 42° to its shortest bond (to S)", "isotope": "23Na", "quadrupole_coupling_size_MHz": 1.11, "highest_NQR_line_MHz": 0.571}, "U": {"Vzz_1e21_V_per_m2": null}, "V": {"Vzz_1e21_V_per_m2": -0.42, "asymmetry": 0.05, "isotope": "51V", "quadrupole_coupling_size_MHz": 0.523, "highest_NQR_line_MHz": 0.112}, "S1": {"Vzz_1e21_V_per_m2": -2.01, "asymmetry": 0.02, "isotope": "33S", "quadrupole_coupling_size_MHz": 3.37, "highest_NQR_line_MHz": 1.69}, "S2": {"Vzz_1e21_V_per_m2": -2.04, "asymmetry": 0.04, "isotope": "33S", "quadrupole_coupling_size_MHz": 3.43, "highest_NQR_line_MHz": 1.71}}}, "structure": {"cell": {"a": 6.437, "b": 11.147, "c": 6.951, "beta": 108.06}, "sites": [["Na", "2a", 0, 0, 0], ["Na", "4g", 0, 0.3354, 0], ["U", "2d", 0, 0.5, 0.5], ["V", "4h", 0, 0.1668, 0.5], ["S", "4i", 0.2213, 0, 0.7153], ["S", "8j", 0.2471, 0.3247, 0.7149]], "relaxed_in": "r²SCAN", "starting_structure": "a calculated one from the Alexandria database"}, "ground_state": {"method": "r²SCAN", "program": "dft", "energy_above_hull_meV_per_atom": 0, "magnetic_order": "ferromagnetic", "kind_of_order_is_decided_in_this_method": false}, "notes_on_the_results": {"notes": ["In 10²¹ V/m², Vzz comes out as +7.25 (asymmetry 0.10) at U. That isn't given as a value, since the f shell may be partly filled, and this calculation can't be relied on for which of its orbitals are filled.", "The remaining notes are on the crystal's structure and ground state.", "The magnetic order is undecided, since the lowest states are too close to rank with confidence."]}, "run_times": {"this_property": ["r²SCAN single point with electric field gradients (12 atoms, 192 k-points, spin-polarised): 88 s on 16 vCPUs (AMD EPYC)."]}}